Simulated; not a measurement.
{"subject": "A step of wet etching: the Si–O bond of SiF₂–O in the ring SiF₂O(SiH₂O), attacked in water by HF with H₃O⁺, with 3 further water molecules", "context": "The cluster is a free molecule that stands for one site of strained SiO₂, with no lattice to hold it. The etchant is met in acidified HF. Clusters and etchants are crossed systematically, so this needn't be a workable etch, and one step's rate isn't a film's etch rate.", "cluster_smiles": "F[Si:1]1(F)O[SiH2][O:2]1", "etchant_smiles": "[FH:3].[OH3+]", "numbered_atoms": "1 is the centre, 2 leaves it, and 3 or an atom like it attacks. Protons on N, O, S and halogens are free to move, so the names are of the starting forms.", "total_charge": 1, "method": {"search": "A learned potential (OrbMol-v2), with a correction for the solvent that we fitted to DFT, searched at random for the complexes, intermediates and saddles, with protons passing directly or by way of the other molecules. It kept only paths on which the named etchant breaks the named bond, though a water may bind the centre too, and which leave the cluster's other bonds whole. So an attack by another of the molecules, on another bond or on a capping group may be faster. Most of that search ran on a quicker network that we taught to copy the potential, which then refined the lowest. All structures are closed shells, so no path by way of radicals, or of the solid's own electrons and holes, was searched.", "structures_and_vibrations": "B3LYP-D4 in PySCF, in a C-PCM continuum of water with SMD's radii (but at least 2 Å for metals), then converged the lowest candidates, followed each saddle downhill to both its ends by relaxations in short steps, and gave the vibrations, by differences of its forces. Its basis is def2-SVP on H to F, and def2-TZVP on heavier atoms without the main groups' f functions, with diffuse functions on N, chalcogens and halogens. Every structure, vibration and energy here is from DFT or beyond. ", "energies": "Final energies are single points by PySCF, in the def2-TZVPD basis with density fitting, in SMD's continuum of water at 25 °C, with SMD18's radii for Br and I and at least 2 Å for each metal. Elements past Kr have def2's scalar-relativistic core potentials, and there is no other relativity, no spin–orbit coupling and no counterpoise correction. The second continuum is C-PCM, with 1.2 times the van der Waals radii (1.32 Å for H, and at least 2.4 Å for metals) and no surface tensions. The values in a vacuum are on the same structures. There most ions with two or more negative charges don't bind their last electrons, which only the basis holds in. CCSD(T) is a composite estimate of its basis limit in a vacuum, with ωB97M-V's solvation energy added: Hartree–Fock in quadruple zeta, MP2's correlation extrapolated from triple and quadruple zeta (both by PySCF), and Psi4's DLPNO-CCSD(T) less its local MP2 in triple zeta, with its normal cut-offs, but for a tight one on pairs and looser ones on triples. The bases are jun-cc-pV(n+d)Z for H, B to F and Al to Cl, cc-pwCVnZ for the d block, and aug-cc-pwCVnZ less its highest diffuse shell for the heavier p block, with core potentials from Cu on. The d block's outer cores and the heavier p block's d shells are correlated, and other cores are frozen. On 14 small reactions of ours, the local approximation was 0.014 eV (0.6% of their mean size) from canonical CCSD(T) on average, and at most 0.04 eV (3%), and bound every complex a little too weakly.", "charges_and_bond_orders": "Charges, Wiberg's bond orders (both in intrinsic atomic orbitals) and frontier levels are ωB97M-V's in SMD. Atoms are numbered by their lines in that point's own structure, and angles are in degrees.", "free_energies": "A free energy adds to each method's energy the zero-point and thermal terms of a rigid rotor and harmonic oscillator, with Grimme's free-rotor entropy for soft modes, at 1 mol/L. Each state is the lowest arrangement that was found for it, with no symmetry number or entropy of conformers, so values are for one bond. Changes of conformer and of hydrogen bonds, the moves of protons away from an intermediate's centre or within the reactants' and products' complexes, and a metal's uptake of water are all taken to be fast.", "barriers_and_rates": "The barrier is the largest rise in free energy along the path, from the separate reactants, their complex, or any intermediate that is reached before that rise's top. B3LYP-D4, with estimated thermal terms, judges which minima off the path are so reached. But where such a minimum seemed deep enough to raise the barrier, and its way in lay within about 30 kJ/mol of that top, ωB97M-V at 25 °C settles it for all methods. Every method's barrier is along the path that is lowest by ωB97M-V, which needn't be its own lowest. Rates are Eyring's, with no tunnelling or recrossing. The continuum is that of pure water at 25 °C at every temperature, which is a rough stand-in for a hot or concentrated bath, and its own entropy is counted in the energy. Bringing molecules together costs a gas's entropy here, so a barrier from the separate reactants probably grows too fast with temperature, by roughly 15 kJ/mol in 100 K, and these rates give no reliable activation energy."}, "known_errors": "These calculations missed their check against measurements, in every method. On 31 measured rates of molecules in water, ωB97M-V's barriers are 13 kJ/mol (17%) off on average, which is over a hundredfold in rate. It orders 49 of 53 clearly different pairs of molecules' rates rightly, but its differences are about as far off as the measured ones are large. Against 19 etch rates of Si, Ge and their compounds, each taken as one site's barrier, it's 27 kJ/mol (30%) off, and orders only 16 of 21 clear pairs rightly, so it doesn't predict selectivities. Its 22 activation energies are 30 kJ/mol (51%) too low on average. No molecule tested an oxidation, fluoride's attack on Si, or any bond of Si or Ge but Si–O, and nothing tested HfO₂, ZrO₂, a low-k film or any III–V compound but AlN. For Si–O bonds, ωB97M-V's barriers are 13 kJ/mol (19%) too high on average for four methylsiloxanes with H₃O⁺ and OH⁻, but 30 (30%) too low against six etch rates of silica. In our own tests, three new searches in place of the one, with an earlier and less thorough way of following them up, moved 102 barriers by 4 kJ/mol (6%) on average, 13 of them by over 10, and by at most 26. Converging and vibrating the structures again in a triple-zeta basis on every atom moved 21 smaller cases' barriers by 1.2 kJ/mol (1.4%) on average, and by at most 4. The forces leave out the grid's response. Adding it, on a finer grid, moved 34 structures' free energies by 0.3 kJ/mol on average (0.4% of a typical barrier), and by at most 3.", "separate_reactants": {"about": "The zero of every level is the cluster alone at 1 mol/L, and the etchant together with its waters at 1 mol/L, each in the continuum. That leaves out the coming together of HF and H₃O⁺ from a dilute bath, whose free energy is +21 kJ/mol by ωB97M-V at 1 mol/L, from three waters round each.", "cluster": {"centre": "Si2", "centre's_charge": 2.08, "centre's_neighbours": [{"atoms": "Si2–O6", "group": "O(Si), which leaves", "length_ang": 1.643, "bond_order": 0.72, "charge": -1.04, "hydrogen_bonds_accepted": 0}, {"atoms": "Si2–F1", "group": "F", "length_ang": 1.581, "bond_order": 0.68, "charge": -0.55, "hydrogen_bonds_accepted": 0, "angle_from_the_leaving_atom": 115}, {"atoms": "Si2–F3", "group": "F", "length_ang": 1.581, "bond_order": 0.68, "charge": -0.55, "hydrogen_bonds_accepted": 0, "angle_from_the_leaving_atom": 115}, {"atoms": "Si2–O4", "group": "O(Si)", "length_ang": 1.643, "bond_order": 0.72, "charge": -1.04, "hydrogen_bonds_accepted": 0, "angle_from_the_leaving_atom": 91}], "highest_filled_eV": -11.884, "lowest_empty_eV": 0.687}, "etchant_with_its_waters": {"molecules": "HF + H₃O⁺ + 3 H₂O", "highest_filled_eV": -12.274, "imaginary_modes_counted_as_real_per_cm": ["30i"]}}, "mechanism": "associative: the centre takes a new group, and the bond breaks afterwards", "lowest_path_found": [{"point": "the reactants' complex", "molecules": "Si₂H₂O₂F₂ + HF + H₃O⁺ + 3 H₂O", "free_energy_at_25_C_kJ_per_mol": {"ωB97M-V": 33.2, "PBE0-D3(BJ)": 30.1, "r²SCAN-D4": 32.2, "LC-ωPBE-D3(BJ)": 33.6, "CCSD(T)": 33.0, "ωB97M-V in C-PCM": 34.5}, "energy_without_thermal_terms_by_ωB97M-V_kJ_per_mol": -21.7, "centre": "Si2", "centre's_charge": 2.08, "centre's_neighbours": [{"atoms": "Si2–O6", "group": "O(Si), which leaves", "length_ang": 1.651, "bond_order": 0.7, "charge": -1.01, "hydrogen_bonds_accepted": 1}, {"atoms": "Si2–F1", "group": "F", "length_ang": 1.578, "bond_order": 0.69, "charge": -0.54, "hydrogen_bonds_accepted": 0, "angle_from_the_leaving_atom": 115}, {"atoms": "Si2–F3", "group": "F", "length_ang": 1.578, "bond_order": 0.68, "charge": -0.54, "hydrogen_bonds_accepted": 0, "angle_from_the_leaving_atom": 115}, {"atoms": "Si2–O4", "group": "O(Si)", "length_ang": 1.639, "bond_order": 0.74, "charge": -1.03, "hydrogen_bonds_accepted": 0, "angle_from_the_leaving_atom": 91}], "imaginary_modes_counted_as_real_per_cm": ["17i"]}, {"point": "saddle 1", "what": "Between the two ends of its descents, Si2–F7 forms and H18 moves from F7 to O9.", "unstable_mode_per_cm": "113i", "that_mode_mostly_changes": ["Si2–F7"], "free_energy_at_25_C_kJ_per_mol": {"ωB97M-V": 32.5, "PBE0-D3(BJ)": 40.3, "r²SCAN-D4": 31.7, "LC-ωPBE-D3(BJ)": 37.6, "CCSD(T)": 38.8, "ωB97M-V in C-PCM": 38.8}, "energy_without_thermal_terms_by_ωB97M-V_kJ_per_mol": -18.5, "note": "By ωB97M-V, with the thermal terms, it lies under a neighbouring minimum, and so is no barrier from that side.", "centre": "Si2", "centre's_charge": 2.02, "centre's_neighbours": [{"atoms": "Si2–O6", "group": "O(Si), which leaves", "length_ang": 1.654, "bond_order": 0.71, "charge": -1.03, "hydrogen_bonds_accepted": 0}, {"atoms": "Si2–F1", "group": "F", "length_ang": 1.587, "bond_order": 0.66, "charge": -0.56, "hydrogen_bonds_accepted": 0, "angle_from_the_leaving_atom": 119}, {"atoms": "Si2–F3", "group": "F", "length_ang": 1.583, "bond_order": 0.67, "charge": -0.55, "hydrogen_bonds_accepted": 0, "angle_from_the_leaving_atom": 121}, {"atoms": "Si2–O4", "group": "O(Si)", "length_ang": 1.671, "bond_order": 0.68, "charge": -1.04, "hydrogen_bonds_accepted": 0, "angle_from_the_leaving_atom": 89}, {"atoms": "Si2–F7", "group": "FH", "length_ang": 2.425, "bond_order": 0.13, "charge": -0.53, "hydrogen_bonds_accepted": 1, "angle_from_the_leaving_atom": 79}], "other_changing_bonds": [{"atoms": "F7–H18", "length_ang": 1.088, "bond_order": 0.46}, {"atoms": "O9–H18", "length_ang": 1.276, "bond_order": 0.35}]}, {"point": "intermediate 1", "what": "an adduct", "molecules": "Si₂H₂O₂F₃⁻ + 2 H₃O⁺ + 2 H₂O", "free_energy_at_25_C_kJ_per_mol": {"ωB97M-V": -36.7, "PBE0-D3(BJ)": -34.9, "r²SCAN-D4": -41.9, "LC-ωPBE-D3(BJ)": -35.9, "CCSD(T)": -32.7, "ωB97M-V in C-PCM": -19.5}, "energy_without_thermal_terms_by_ωB97M-V_kJ_per_mol": -99.0, "centre": "Si2", "centre's_charge": 2.02, "centre's_neighbours": [{"atoms": "Si2–O6", "group": "O(Si), which leaves", "length_ang": 1.933, "bond_order": 0.4, "charge": -0.97, "hydrogen_bonds_accepted": 2}, {"atoms": "Si2–F1", "group": "F", "length_ang": 1.619, "bond_order": 0.61, "charge": -0.59, "hydrogen_bonds_accepted": 0, "angle_from_the_leaving_atom": 89}, {"atoms": "Si2–F3", "group": "F", "length_ang": 1.617, "bond_order": 0.61, "charge": -0.59, "hydrogen_bonds_accepted": 0, "angle_from_the_leaving_atom": 89}, {"atoms": "Si2–O4", "group": "O(Si)", "length_ang": 1.676, "bond_order": 0.69, "charge": -1.04, "hydrogen_bonds_accepted": 0, "angle_from_the_leaving_atom": 80}, {"atoms": "Si2–F7", "group": "F", "length_ang": 1.651, "bond_order": 0.57, "charge": -0.62, "hydrogen_bonds_accepted": 0, "angle_from_the_leaving_atom": 175}]}, {"point": "saddle 2", "what": "Between the two ends of its descents, Si2–O6 breaks and H18 moves from O8 to O6.", "unstable_mode_per_cm": "244i", "that_mode_mostly_changes": ["O6–H18", "O8–H18"], "free_energy_at_25_C_kJ_per_mol": {"ωB97M-V": -41.2, "PBE0-D3(BJ)": -39.9, "r²SCAN-D4": -48.1, "LC-ωPBE-D3(BJ)": -39.8, "CCSD(T)": -37.1, "ωB97M-V in C-PCM": -30.0}, "energy_without_thermal_terms_by_ωB97M-V_kJ_per_mol": -98.1, "note": "By ωB97M-V, with the thermal terms, it lies under a neighbouring minimum, and so is no barrier from that side.", "centre": "Si2", "centre's_charge": 2.04, "centre's_neighbours": [{"atoms": "Si2–O6", "group": "O(Si), which leaves", "length_ang": 2.048, "bond_order": 0.33, "charge": -0.95, "hydrogen_bonds_accepted": 2}, {"atoms": "Si2–F1", "group": "F", "length_ang": 1.61, "bond_order": 0.62, "charge": -0.58, "hydrogen_bonds_accepted": 0, "angle_from_the_leaving_atom": 87}, {"atoms": "Si2–F3", "group": "F", "length_ang": 1.609, "bond_order": 0.62, "charge": -0.58, "hydrogen_bonds_accepted": 0, "angle_from_the_leaving_atom": 87}, {"atoms": "Si2–O4", "group": "O(Si)", "length_ang": 1.658, "bond_order": 0.71, "charge": -1.03, "hydrogen_bonds_accepted": 0, "angle_from_the_leaving_atom": 78}, {"atoms": "Si2–F7", "group": "F", "length_ang": 1.637, "bond_order": 0.59, "charge": -0.61, "hydrogen_bonds_accepted": 0, "angle_from_the_leaving_atom": 175}], "other_changing_bonds": [{"atoms": "O6–H18", "length_ang": 1.288, "bond_order": 0.34}, {"atoms": "O8–H18", "length_ang": 1.137, "bond_order": 0.49}]}, {"point": "the products' complex", "molecules": "Si₂H₃O₂F₃ + H₃O⁺ + 3 H₂O", "free_energy_at_25_C_kJ_per_mol": {"ωB97M-V": -101.3, "PBE0-D3(BJ)": -94.4, "r²SCAN-D4": -100.9, "LC-ωPBE-D3(BJ)": -94.5, "CCSD(T)": -108.6, "ωB97M-V in C-PCM": -100.8}, "energy_without_thermal_terms_by_ωB97M-V_kJ_per_mol": -159.5, "centre": "Si2", "centre's_charge": 2.13, "centre's_neighbours": [{"atoms": "Si2–O6", "group": "OH(Si), which leaves", "length_ang": 3.79, "bond_order": 0, "charge": -0.89, "hydrogen_bonds_accepted": 1}, {"atoms": "Si2–F1", "group": "F", "length_ang": 1.583, "bond_order": 0.66, "charge": -0.56, "hydrogen_bonds_accepted": 0}, {"atoms": "Si2–F3", "group": "F", "length_ang": 1.59, "bond_order": 0.66, "charge": -0.57, "hydrogen_bonds_accepted": 0}, {"atoms": "Si2–O4", "group": "O(Si)", "length_ang": 1.578, "bond_order": 0.8, "charge": -1.02, "hydrogen_bonds_accepted": 0}, {"atoms": "Si2–F7", "group": "F", "length_ang": 1.584, "bond_order": 0.66, "charge": -0.56, "hydrogen_bonds_accepted": 0}], "imaginary_modes_counted_as_real_per_cm": ["23i"]}], "barrier": {"at_25_C_kJ_per_mol": {"ωB97M-V": 33.2, "PBE0-D3(BJ)": 40.3, "r²SCAN-D4": 32.2, "LC-ωPBE-D3(BJ)": 37.6, "CCSD(T)": 38.8, "ωB97M-V in C-PCM": 38.8}, "range_over_the_methods_kJ_per_mol": 8.1, "that_range_as_percent_of_ωB97M-V's_barrier": 24, "by_ωB97M-V_it_runs": "from the separate reactants to the reactants' complex", "its_parts_by_ωB97M-V_kJ_per_mol": {"energy_in_a_vacuum": -61.7, "the_continuum": 40.0, "zero_point_energy": 7.9, "thermal_enthalpy": 4.2, "minus_T_times_entropy": 42.8}, "the_same_rise_by_the_structures'_B3LYP-D4_kJ_per_mol": 23.6}, "rates": [{"celsius": 25, "barrier_by_ωB97M-V_kJ_per_mol": 33.2, "log10_of_the_rate_per_second_with_1_mol_per_L_of_etchant_with_its_parts_together": {"ωB97M-V": 7.0, "PBE0-D3(BJ)": 5.7, "r²SCAN-D4": 7.1, "LC-ωPBE-D3(BJ)": 6.2, "CCSD(T)": 6.0, "ωB97M-V in C-PCM": 6.0}}, {"celsius": 80, "barrier_by_ωB97M-V_kJ_per_mol": 42.2, "log10_of_the_rate_per_second_with_1_mol_per_L_of_etchant_with_its_parts_together": {"ωB97M-V": 6.6, "PBE0-D3(BJ)": 5.6, "r²SCAN-D4": 6.8, "LC-ωPBE-D3(BJ)": 6.0, "CCSD(T)": 5.8, "ωB97M-V in C-PCM": 5.8}}], "another_path": {"mechanism": "associative: the centre takes a new group, and the bond breaks afterwards", "points": ["the reactants' complex", {"point": "held point 1", "what": "No lower saddle was found for this part, in which Si2–O11 forms and H18 moves from O9 to F7. In its place this is the structure relaxed with Si2–O11 held apart, from which DFT falls to the bonded side when it's let go.", "force_left_on_that_bond_eV_per_ang": 0.1, "free_energy_at_25_C_kJ_per_mol": {"ωB97M-V": 36.2, "PBE0-D3(BJ)": 34.0, "r²SCAN-D4": 33.7, "LC-ωPBE-D3(BJ)": 36.1, "CCSD(T)": 38.0, "ωB97M-V in C-PCM": 36.8}, "energy_without_thermal_terms_by_ωB97M-V_kJ_per_mol": -18.8, "centre": "Si2", "centre's_charge": 2.07, "centre's_neighbours": [{"atoms": "Si2–O6", "group": "O(Si), which leaves", "length_ang": 1.644, "bond_order": 0.72, "charge": -1.03, "hydrogen_bonds_accepted": 0}, {"atoms": "Si2–F1", "group": "F", "length_ang": 1.577, "bond_order": 0.68, "charge": -0.55, "hydrogen_bonds_accepted": 0, "angle_from_the_leaving_atom": 114}, {"atoms": "Si2–F3", "group": "F", "length_ang": 1.577, "bond_order": 0.68, "charge": -0.55, "hydrogen_bonds_accepted": 0, "angle_from_the_leaving_atom": 114}, {"atoms": "Si2–O4", "group": "O(Si)", "length_ang": 1.652, "bond_order": 0.7, "charge": -1.01, "hydrogen_bonds_accepted": 1, "angle_from_the_leaving_atom": 90}, {"atoms": "Si2–O11", "group": "OH₂", "length_ang": 3.367, "bond_order": 0, "charge": -0.72, "hydrogen_bonds_accepted": 1, "angle_from_the_leaving_atom": 171}]}, {"point": "intermediate 2", "what": "an adduct", "molecules": "Si₂H₄O₃F₂ + HF + H₃O⁺ + 2 H₂O", "free_energy_at_25_C_kJ_per_mol": {"ωB97M-V": -0.1, "PBE0-D3(BJ)": 0.8, "r²SCAN-D4": -0.9, "LC-ωPBE-D3(BJ)": -2.9, "CCSD(T)": 0.3, "ωB97M-V in C-PCM": 8.4}, "energy_without_thermal_terms_by_ωB97M-V_kJ_per_mol": -58.2, "centre": "Si2", "centre's_charge": 2.0, "centre's_neighbours": [{"atoms": "Si2–O6", "group": "O(Si), which leaves", "length_ang": 1.81, "bond_order": 0.49, "charge": -0.98, "hydrogen_bonds_accepted": 1}, {"atoms": "Si2–F1", "group": "F", "length_ang": 1.618, "bond_order": 0.62, "charge": -0.58, "hydrogen_bonds_accepted": 0, "angle_from_the_leaving_atom": 93}, {"atoms": "Si2–F3", "group": "F", "length_ang": 1.65, "bond_order": 0.56, "charge": -0.62, "hydrogen_bonds_accepted": 0, "angle_from_the_leaving_atom": 173}, {"atoms": "Si2–O4", "group": "O(Si)", "length_ang": 1.707, "bond_order": 0.63, "charge": -0.98, "hydrogen_bonds_accepted": 1, "angle_from_the_leaving_atom": 81}, {"atoms": "Si2–O10", "group": "OH₂", "length_ang": 1.708, "bond_order": 0.58, "charge": -0.72, "hydrogen_bonds_accepted": 0, "angle_from_the_leaving_atom": 91}]}, {"point": "saddle 3", "what": "Between the two ends of its descents, Si2–F7 forms, Si2–O6 breaks, H19 moves from F7 to O9 and H21 moves from O10 to O6.", "unstable_mode_per_cm": "169i", "that_mode_mostly_changes": ["Si2–F7", "O9–H19", "F7–H19"], "free_energy_at_25_C_kJ_per_mol": {"ωB97M-V": 15.1, "PBE0-D3(BJ)": 25.7, "r²SCAN-D4": 14.7, "LC-ωPBE-D3(BJ)": 18.5, "CCSD(T)": 26.5, "ωB97M-V in C-PCM": 36.4}, "energy_without_thermal_terms_by_ωB97M-V_kJ_per_mol": -52.9, "centre": "Si2", "centre's_charge": 1.95, "centre's_neighbours": [{"atoms": "Si2–O6", "group": "O(Si), which leaves", "length_ang": 1.779, "bond_order": 0.52, "charge": -0.97, "hydrogen_bonds_accepted": 1}, {"atoms": "Si2–F1", "group": "F", "length_ang": 1.642, "bond_order": 0.57, "charge": -0.61, "hydrogen_bonds_accepted": 0, "angle_from_the_leaving_atom": 166}, {"atoms": "Si2–F3", "group": "F", "length_ang": 1.646, "bond_order": 0.56, "charge": -0.61, "hydrogen_bonds_accepted": 0, "angle_from_the_leaving_atom": 97}, {"atoms": "Si2–O4", "group": "O(Si)", "length_ang": 1.728, "bond_order": 0.61, "charge": -1.05, "hydrogen_bonds_accepted": 0, "angle_from_the_leaving_atom": 83}, {"atoms": "Si2–F7", "group": "FH", "length_ang": 2.106, "bond_order": 0.23, "charge": -0.51, "hydrogen_bonds_accepted": 0, "angle_from_the_leaving_atom": 85}, {"atoms": "Si2–O11", "group": "OH₂", "length_ang": 1.831, "bond_order": 0.45, "charge": -0.68, "hydrogen_bonds_accepted": 0, "angle_from_the_leaving_atom": 89}], "other_changing_bonds": [{"atoms": "O6–H21", "length_ang": 1.362, "bond_order": 0.28}, {"atoms": "F7–H19", "length_ang": 1.082, "bond_order": 0.47}, {"atoms": "O9–H19", "length_ang": 1.286, "bond_order": 0.34}, {"atoms": "O10–H21", "length_ang": 1.088, "bond_order": 0.54}]}, "the products' complex"], "barrier_at_25_C_kJ_per_mol": {"ωB97M-V": 36.2, "PBE0-D3(BJ)": 34.0, "r²SCAN-D4": 33.7, "LC-ωPBE-D3(BJ)": 36.1, "CCSD(T)": 38.0, "ωB97M-V in C-PCM": 36.8}}, "other_minima": [{"point": "intermediate 3", "what": "an adduct", "molecules": "Si₂H₃O₃F₂⁻ + HF + 2 H₃O⁺ + H₂O", "free_energy_at_25_C_kJ_per_mol": {"ωB97M-V": -5.8, "PBE0-D3(BJ)": -5.8, "r²SCAN-D4": -6.5, "LC-ωPBE-D3(BJ)": -9.2, "CCSD(T)": -3.4, "ωB97M-V in C-PCM": 4.0}, "energy_without_thermal_terms_by_ωB97M-V_kJ_per_mol": -68.4, "centre": "Si2", "centre's_charge": 1.99, "centre's_neighbours": [{"atoms": "Si2–O6", "group": "O(Si), which leaves", "length_ang": 1.843, "bond_order": 0.45, "charge": -0.97, "hydrogen_bonds_accepted": 1}, {"atoms": "Si2–F1", "group": "F", "length_ang": 1.623, "bond_order": 0.61, "charge": -0.59, "hydrogen_bonds_accepted": 0, "angle_from_the_leaving_atom": 91}, {"atoms": "Si2–F3", "group": "F", "length_ang": 1.66, "bond_order": 0.56, "charge": -0.62, "hydrogen_bonds_accepted": 0, "angle_from_the_leaving_atom": 173}, {"atoms": "Si2–O4", "group": "O(Si)", "length_ang": 1.712, "bond_order": 0.62, "charge": -0.98, "hydrogen_bonds_accepted": 1, "angle_from_the_leaving_atom": 80}, {"atoms": "Si2–O10", "group": "OH", "length_ang": 1.67, "bond_order": 0.67, "charge": -0.83, "hydrogen_bonds_accepted": 1, "angle_from_the_leaving_atom": 90}]}], "net_reaction": {"about": "That bond's reaction with the neutral reagent, between separate molecules in the continuum with no explicit water, each at 1 mol/L but for water, which is pure. Against eight measured equilibria, ωB97M-V's net reactions are 28 kJ/mol (109%) too favourable for the four in which HF replaces a borate's OH, and 6 (47%) off on average for the rest. Against the NBS tables (Wagman et al., J. Phys. Chem. Ref. Data 11, Suppl. 2, 1982), ωB97M-V in SMD hydrates a lone HF 14 kJ/mol (43%) too weakly, and a water 4 kJ/mol (16%) too strongly, which by itself makes the side with HF too high.", "smiles": "F + F[Si]1(F)O[SiH2]O1 >> O[SiH2]O[Si](F)(F)F", "free_energy_at_25_C_kJ_per_mol": {"ωB97M-V": -127.2, "PBE0-D3(BJ)": -125.5, "r²SCAN-D4": -133.8, "LC-ωPBE-D3(BJ)": -125.0, "CCSD(T)": -130.4, "ωB97M-V in C-PCM": -126.9}, "energy_without_thermal_terms_by_ωB97M-V_kJ_per_mol": -160.2}, "other_saddles_or_held_points": {"about": "These are the structures' own B3LYP-D4 energies, with no thermal terms, above the reactants' complex. None is on the paths above.", "list": [{"between": ["the products' complex", "an adduct"], "is_a_saddle": true, "energy_kJ_per_mol": -82.4, "changing_bonds_ang": ["Si–O 2.33"]}, {"between": ["an adduct", "an adduct"], "is_a_saddle": true, "energy_kJ_per_mol": -78.5, "changing_bonds_ang": ["O–H 1.18", "O–H 1.24"]}, {"between": ["intermediate 3", "intermediate 2"], "is_a_saddle": true, "energy_kJ_per_mol": -20.8, "changing_bonds_ang": ["O–H 2.45"]}, {"between": ["intermediate 2", "an adduct"], "is_a_saddle": true, "energy_kJ_per_mol": 2.2, "changing_bonds_ang": ["Si–F 2.43", "O–H 1.47", "F–H 1.03", "O–H 1.38", "O–H 1.05"]}, {"between": ["intermediate 2", "an adduct"], "is_a_saddle": true, "energy_kJ_per_mol": 5.6, "changing_bonds_ang": ["Si–F 2.50", "O–H 1.46", "F–H 1.01", "O–H 1.43", "O–H 1.05"]}]}, "starts_in_the_search": 7606, "doubts": ["Some of these results are doubtful; see the notes after them."], "series": ["SiF₂ in a ring of O and SiH₂, in which what changes is the ring's size", "SiF₂–O in the ring SiF₂O(SiH₂O) with each etchant"], "structures_ang": {"the separate cluster": ["F 1.826 1.607 -0.235", "Si 0.409 0.951 -0.480", "F -0.317 1.888 -1.526", "O -0.450 0.629 0.884", "Si -0.450 -1.043 0.526", "O 0.440 -0.643 -0.879", "H 0.331 -1.830 1.488", "H -1.790 -1.560 0.222"], "the reactants' complex": ["F 0.282 0.702 2.195", "Si 1.291 1.272 1.125", "F 0.538 2.454 0.400", "O 2.785 1.639 1.688", "Si 3.520 0.486 0.667", "O 1.929 0.136 0.110", "F -0.805 -0.158 -2.823", "O -2.524 0.067 0.891", "O -1.117 -2.260 0.586", "O -1.907 1.372 -1.387", "O 0.496 -1.674 -1.223", "H 4.354 1.094 -0.376", "H 4.112 -0.637 1.402", "H -1.294 0.543 -2.177", "H -2.243 0.532 1.697", "H -3.485 -0.040 0.983", "H 1.136 -1.054 -0.774", "H -1.721 -2.982 0.353", "H -1.686 -1.461 0.731", "H -2.129 0.926 -0.524", "H -1.326 2.118 -1.166", "H -0.205 -1.957 -0.477", "H 0.000 -1.117 -1.901"], "saddle 1": ["F -0.020 -2.684 -1.893", "Si 0.257 -1.776 -0.620", "F 1.630 -1.019 -0.842", "O 0.405 -2.791 0.699", "Si -0.919 -2.082 1.467", "O -1.026 -1.041 0.120", "F -0.342 -0.113 -2.280", "O 1.684 0.039 1.982", "O -2.579 0.416 -1.747", "O 0.400 1.984 0.985", "O 0.915 2.148 -1.451", "H -0.613 -1.390 2.723", "H -2.079 -2.983 1.556", "H 1.869 2.127 -1.628", "H -2.598 0.116 -0.818", "H 1.738 0.076 2.951", "H 2.605 0.012 1.675", "H -1.376 0.166 -2.088", "H -2.746 1.375 -1.727", "H 0.652 2.813 1.428", "H 0.947 1.210 1.411", "H 0.649 2.064 -0.044", "H 0.548 1.333 -1.860"], "intermediate 1": ["F 0.122 -0.136 2.269", "Si -1.172 -0.874 1.636", "F -0.796 -1.992 0.530", "O -2.737 -0.302 1.819", "Si -2.767 0.860 0.618", "O -1.196 0.459 0.238", "F -1.287 -1.965 2.870", "O 0.749 1.965 -0.052", "O 1.791 -1.359 -1.740", "O 2.762 0.321 0.044", "O -0.429 -0.448 -2.203", "H -2.922 2.229 1.142", "H -3.734 0.551 -0.450", "H 1.722 -2.253 -1.360", "H 1.575 1.377 0.019", "H 0.787 2.620 0.668", "H 3.627 0.693 -0.199", "H -0.109 1.341 0.098", "H 0.768 -0.979 -1.955", "H 2.206 -0.766 -1.038", "H 2.879 -0.062 0.931", "H -0.805 -0.161 -1.330", "H -1.033 -1.123 -2.554"], "saddle 2": ["F -0.011 -0.233 2.325", "Si -1.296 -0.942 1.664", "F -0.912 -2.002 0.515", "O -2.814 -0.281 1.747", "Si -2.763 0.920 0.581", "O -1.199 0.503 0.216", "F -1.501 -2.049 2.853", "O 0.764 1.924 0.159", "O 1.837 -1.375 -1.640", "O 2.722 0.152 0.295", "O -0.418 -0.568 -2.153", "H -2.903 2.269 1.158", "H -3.718 0.667 -0.512", "H 1.782 -2.303 -1.349", "H 0.812 2.381 -0.699", "H 1.558 1.308 0.211", "H 3.626 0.479 0.151", "H -0.172 1.280 0.179", "H 0.822 -1.012 -1.876", "H 2.209 -0.834 -0.871", "H 2.733 -0.271 1.171", "H -0.381 0.150 -2.805", "H -0.779 -0.165 -1.320"], "the products' complex": ["F -0.675 2.896 -1.962", "Si -0.095 2.328 -0.603", "F 0.141 3.602 0.318", "O 1.253 1.534 -0.806", "Si 2.410 0.378 -0.531", "O 1.733 -0.866 0.304", "F -1.230 1.495 0.121", "O 0.620 -0.303 2.587", "O -0.573 -1.796 -0.528", "O -1.888 -1.141 1.615", "O -1.022 -0.095 -2.376", "H 2.841 -0.144 -1.836", "H 3.488 1.021 0.241", "H 1.399 -0.681 1.244", "H -0.299 -0.599 2.401", "H -1.950 -0.002 -2.645", "H 0.900 -0.798 3.372", "H 0.366 -1.541 -0.251", "H -1.158 -1.570 0.272", "H -2.526 -0.418 1.491", "H -2.381 -1.851 2.058", "H -0.815 -1.151 -1.295", "H -0.539 -0.300 -3.193"], "held point 1": ["F -0.204 -1.598 -2.307", "Si -1.107 -0.310 -2.206", "F -2.506 -0.773 -1.643", "O -0.423 0.981 -1.434", "Si -0.502 1.926 -2.872", "O -1.202 0.557 -3.599", "F 2.728 0.120 0.925", "O 0.738 1.498 0.916", "O 1.792 -2.030 0.544", "O -0.878 0.440 2.678", "O -0.701 -1.646 0.858", "H -1.433 3.053 -2.744", "H 0.829 2.245 -3.400", "H 0.286 1.313 0.046", "H 0.124 1.147 1.640", "H 2.124 -2.669 1.198", "H 1.625 0.920 0.933", "H 2.260 -1.053 0.731", "H 0.773 -1.923 0.696", "H -1.722 0.905 2.806", "H -0.516 0.308 3.570", "H -0.859 -0.984 1.569", "H -1.225 -2.427 1.093"], "intermediate 2": ["F 0.196 2.455 -0.307", "Si -0.319 1.123 0.454", "F -1.885 1.637 0.534", "O -0.202 0.984 2.151", "Si 1.358 0.349 2.221", "O 1.352 0.437 0.561", "F -1.938 1.526 3.867", "O 2.771 -0.447 -1.244", "O 0.697 -1.889 -1.851", "O -0.786 -0.137 -0.601", "O -3.047 -0.497 -1.535", "H 2.317 1.254 2.875", "H 1.393 -1.022 2.757", "H -1.264 1.317 3.195", "H 2.996 0.233 -1.906", "H 2.219 0.007 -0.447", "H 2.091 -1.072 -1.655", "H 0.700 -2.782 -1.467", "H 0.389 -1.995 -2.768", "H -1.781 -0.256 -0.978", "H -0.168 -0.819 -1.025", "H -3.388 0.293 -1.988", "H -3.701 -0.699 -0.844"], "saddle 3": ["F 0.447 0.070 3.163", "Si 0.831 0.453 1.613", "F 2.458 0.280 1.788", "O 0.692 2.166 1.794", "Si 0.715 2.514 0.179", "O 0.830 0.860 -0.119", "F -1.265 0.446 1.411", "O -0.536 -2.085 -1.036", "O -2.369 0.009 -0.637", "O 1.232 -0.514 -2.101", "O 0.624 -1.309 1.160", "H 1.904 3.258 -0.277", "H -0.532 3.103 -0.344", "H 0.393 -1.912 1.888", "H -1.384 -1.596 -1.072", "H 0.603 -1.273 -1.888", "H -0.733 -3.027 -1.166", "H -3.333 -0.056 -0.512", "H -1.768 0.264 0.471", "H 2.138 -0.873 -2.119", "H 1.121 0.132 -1.233", "H 0.155 -1.634 0.318", "H -2.224 0.725 -1.281"], "intermediate 3": ["F 1.840 1.689 -0.785", "Si 0.229 1.658 -0.591", "F -0.017 2.895 -1.670", "O -0.507 2.531 0.685", "Si -0.348 1.377 1.900", "O 0.390 0.420 0.765", "F -1.590 4.776 0.585", "O 0.563 -3.287 -0.710", "O -1.496 -1.726 -0.859", "O -0.591 0.529 -1.509", "O 1.812 -1.556 0.833", "H -1.648 0.870 2.372", "H 0.531 1.813 2.998", "H -1.162 3.898 0.616", "H 0.404 -4.161 -0.313", "H -1.907 -1.670 0.024", "H 0.963 -3.459 -1.580", "H -0.715 -2.381 -0.800", "H -1.118 -0.785 -1.103", "H -0.916 0.823 -2.375", "H 2.695 -1.336 0.484", "H 1.411 -2.258 0.232", "H 1.177 -0.659 0.800"]}, "notes_on_the_results": {"doubts": ["The highest point of the climb is the reactants' complex, and no saddle, so the barrier is only a rough one."]}, "run_times": ["search by a learned potential (OrbMol-v2) plus a model of solvation, 2 runs (15 to 23 atoms): 392 to 1,518 s each on 16 vCPUs (AMD EPYC).", "convergence of saddles, with the descents to their ends, by B3LYP-D4 in C-PCM water, in PySCF, 11 runs (23 atoms): 159 to 982 s each on 8 vCPUs (AMD EPYC, Intel Xeon).", "relaxation of the lowest candidates by B3LYP-D4 in C-PCM water, in PySCF, 5 runs (23 atoms): 186 to 411 s each on 8 vCPUs (AMD EPYC, Intel Xeon).", "vibrations by B3LYP-D4 in C-PCM water, in PySCF, 10 runs (23 atoms): 422 to 891 s each on 16 vCPUs (AMD EPYC, Intel Xeon).", "def2-TZVPD single points in PySCF, in four functionals in SMD water, and in ωB97M-V also in C-PCM and a vacuum, 17 runs (2 to 23 atoms): 11 to 895 s each on 4 vCPUs (AMD EPYC, Intel Xeon).", "search by a learned potential (OrbMol-v2) plus a model of solvation, 3 runs (2 to 10 atoms): 11 to 271 s each on 4 vCPUs (AMD EPYC).", "relaxation of the lowest candidates by B3LYP-D4 in C-PCM water, in PySCF, 4 runs (2 to 15 atoms): 12 to 430 s each on 4 vCPUs (AMD EPYC, Intel Xeon).", "vibrations by B3LYP-D4 in C-PCM water, in PySCF, 4 runs (2 to 15 atoms): 7 to 311 s each on 4 vCPUs (AMD EPYC)."]}